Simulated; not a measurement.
{"formula": "U2PtC2", "space_group": "I4/mmm", "property": "surface energy and work function", "of": {"face": "(1 1 0)", "termination": "U2PtC2, with U2PtC2 at 2.51 Å beneath it as cut"}, "method": {"name": "r²SCAN on a slab", "program": "dft", "known_error": "In our r²SCAN tests on four faces of Fe and Ni, work functions were 0.25 to 1.0 eV too low, and Fe's mean surface energy matched measurement; other magnets' are untested."}, "notes": ["The slab was started in the crystal's magnetic order, and no other was tried at the face.", "Its f electrons can settle in other orbitals than the crystal's, which isn't checked directly. In our tests that moved a metal's surface energy by about 0.1 J/m², and made an oxide's far too high.", "The surface stress is rough: in our test on one face of a metal, it went from 0.8 to 1.9 N/m with the mesh and the thickness.", "The moments are sizes, for each element's outermost atoms, however deep those lie. Each is within a sphere whose radius is about 0.4 of its atom's shortest bond, so a change in that bond at the face changes the value by that alone.", "The cut breaks 19.0 U–U (3.55 to 3.57 Å), 12.7 U–C (2.52 Å) and 12.7 U–Pt (3.14 Å) bonds per nm², for the two new faces together.", "The slab is bare and stoichiometric. A learned potential (PET-OMat) chose its cut and starting positions, from which r²SCAN relaxed it. A reconstruction may have been missed, and no other thickness was tried.", "The values leave out spin–orbit coupling.", "The remaining notes are on the crystal's structure and ground state.", "A partly filled 5f shell has several states in r²SCAN, and a calculation can end in one that is up to 0.1 eV per atom above the lowest, with another gap and another ranking of the magnetic orders. In our tests, r²SCAN's volumes for metals with moments on uranium ran from 4% too small to 7% too large. In our tests against measurement, r²SCAN bound uranium's carbides too weakly, by 0.05 to 0.3 eV per atom, and most where they have least carbon.", "DFT can miss strong correlation in the 5f bands of uranium, so the real states at the Fermi level may be quite different.", "r²SCAN can give a metal moments that are too large, or that the real one lacks, and can choose the wrong order."], "caution": "Some of these results are doubtful; see the notes after them.", "structure": {"cell": {"a": 3.55, "c": 12.592}, "sites": [["U", "4e", 0, 0, 0.3508], ["Pt", "2a", 0, 0, 0], ["C", "4e", 0, 0, 0.1674]], "relaxed_in": "r²SCAN", "starting_structure": "a calculated one from the Materials Project", "slab": {"atoms": 25, "thickness_A": 12.6, "surface_cell": {"a": 5.02, "b": 6.78, "gamma": 111.7}}}, "values": {"surface_energy_J_per_m2": 1.36, "work_function_eV": 3.07, "tensile_surface_stress_averaged_over_directions_N_per_m": 1.7, "outer_atoms_move_out_from_slab_middle_A": {"U": -0.02, "Pt": -0.16, "C": -0.06}, "moment_within_spheres_of_topmost_atoms_μB": {"U": 1.52}, "their_moment_within_spheres_in_the_crystal_μB": {"U": 1.32}}, "ground_state": {"method": "r²SCAN", "program": "dft", "energy_above_hull_meV_per_atom": 0, "magnetic_order": "ferromagnetic"}, "notes_on_the_results": {"notes": ["Those differ slightly, which adds to the error of any difference between the runs, and can by itself fail a check.", "The remaining notes are on the crystal's structure and ground state.", "The ground state's moments on uranium are the spins alone, without the orbital moments that spin–orbit coupling brings. The real moments on uranium, and their order, may be quite different, and in many such metals they vanish.", "Spin–orbit coupling takes the ground state's density of states at the Fermi level from 0.63 to 0.87 per eV per atom. So large a change may come from a sharp peak, and is then unreliable."]}, "run_times": {"this_property": ["The learned potential PET-OMat, first guess at the structure, which DFT may not use (5 atoms): 10 s on 4 vCPUs (AMD EPYC).", "The learned potential PET-OMat, screening and relaxations of candidate slabs, 3 runs (at most 96 atoms): from 26 s (1 face) to 2.0 min (13 faces) on 16 vCPUs (AMD EPYC), summing to 3.1 min.", "r²SCAN relaxation in a fixed cell, 3 runs (spin-polarised, cell with vacuum): from 63 s (20 atoms, 66 k-points, 6 steps) to 2.4 min (20 atoms, 66 k-points, 5 steps) on 16 vCPUs (AMD EPYC), summing to 5.2 min.", "r²SCAN single point, 7 runs (spin-polarised): from 23 s (10 atoms, 256 k-points, cell with vacuum) to 3.2 min (20 atoms, 128 k-points, cell with vacuum) on 16 vCPUs (AMD EPYC), summing to 8.7 min.", "r²SCAN single point (5 atoms, 2,432 k-points, spin-polarised): 2.9 min on 4 vCPUs (AMD EPYC).", "r²SCAN relaxation in a fixed cell (10 atoms, 121 k-points, spin-polarised, cell with vacuum, 6 steps): 2.2 min on 16 vCPUs (AMD EPYC).", "Together these used 5.3 vCPU-hours.", "These runs were for 4 cuts of its faces together."]}}